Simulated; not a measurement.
{"formula": "Ca2LuWO6", "space_group": "C2/m", "property": "relaxed structure and formation energy", "method": {"name": "r²SCAN+U (U = 3 eV on W)", "program": "dft", "known_error": "On oxides and halides with a U in our tests, it missed measured formation enthalpies by 0.03 eV per atom and volumes by 1% on average. Its competing phases and elements may have used any of our builds. Put on one zero, their energies agreed within 0.13 meV per atom in nine of ten, but about one magnetic run in fifty ended in another state."}, "notes": ["A learned potential took the relaxation's first steps, and DFT finished it. No distortion of lower symmetry was looked for, except any that an order of spins or orbitals brings, so the crystal may be unstable against one.", "The values with spin–orbit coupling rest on a further run, with no atom moved and the spins started along c. All the others leave it out.", "The hull is built from a list of measured and predicted phases of these elements, in the same method. Most of those were relaxed by a learned potential and then loosely by DFT, which in a few left the potential's cell as it was.", "The energies of the metals with a U, and of O₂, F₂ and Cl₂, each have a shift that is fitted to measured formation enthalpies.", "A label such as O1 counts that element's sites, in the structure's order.", "The formation energy is relative to fcc Ca, hcp Lu (ferromagnetic in r²SCAN, unlike the real metal; the moments lower that metal by about 25 meV per Lu atom), W's fitted energy and O₂'s fitted energy.", "Our list of phases has no other structure of this formula, so none was compared.", "Its gap is called direct or indirect in the zone of the magnetic cell, which is twice as large as the crystal's primitive cell and folds its bands.", "The formation energy isn't corrected for spin–orbit coupling.", "The gap in r²SCAN+U may be too narrow, but a U on Mo or W can also open a gap in a crystal that is really a metal.", "The magnetic orders were compared without spin–orbit coupling, which is strong on W, and can change which is lowest.", "r²SCAN+U can choose the wrong magnetic order, or give one to a crystal that really has none.", "A U can give moments to a compound with one d electron that really has none, as it does the metal SrVO₃, and VO₂, whose ions really pair."], "caution": "Some of these results are doubtful; see the notes after them.", "values": {"formation_energy_eV_per_atom": -3.136, "energy_above_hull_meV_per_atom": 61, "band_gap_eV": 1.51, "gap_is_direct": false, "least_direct_gap_eV": 1.6, "density_g_per_cm3": 6.89, "volume_Å3_per_atom": 12.89, "magnetic_order": "antiferromagnetic", "kind_of_order_is_decided_in_this_method": true, "net_moment_μB_per_formula_unit": 0.0, "band_gap_with_spin_orbit_eV": 1.48, "dimensions_of_bonding": 3, "is_polar": false, "nearest_neighbours_Å": {"W–O": 1.93, "Lu–O": 2.16, "Ca–O": 2.37}, "neighbours": {"Ca": "7 O (5 at 2.37 to 2.40 and 2 at 2.99 Å) [5 more O at 3.26 to 3.32 Å]", "Lu": "6 O (4 at 2.16 and 2 at 2.23 Å) [LuO₆ octahedron, angles 87 to 93°]", "W": "6 O (2 at 1.93 and 4 at 2.01 Å) [WO₆ octahedron]", "O1": "1 W at 1.93 Å, 1 Lu at 2.23 Å and 3 Ca (1 at 2.37 and 2 at 2.99 Å)", "O2": "1 W at 2.01 Å, 1 Lu at 2.16 Å and 2 Ca at 2.39 and 2.40 Å"}, "shortest_distances_of_other_pairs_Å": {"Ca–W": 3.31, "Ca–Lu": 3.32, "Ca–Ca": 3.8, "Lu–W": 3.95}, "lowest_mixture_of_other_formulas": [{"formula": "Ca3WO6", "space_group": "R-3", "share_of_atoms": 0.583, "formation_energy_eV_per_atom": -3.064, "structure_is_from": "the Materials Project"}, {"formula": "Lu2O3", "space_group": "Ia-3", "share_of_atoms": 0.25, "formation_energy_eV_per_atom": -3.949, "structure_is_from": "the Materials Project"}, {"formula": "CaWO4", "space_group": "I4_1/a", "share_of_atoms": 0.15, "formation_energy_eV_per_atom": -2.815, "structure_is_from": "the Materials Project"}, {"formula": "W", "share_of_atoms": 0.017}], "energy_above_that_mixture_meV_per_atom": 61}, "structure": {"cell": {"a": 9.683, "b": 5.751, "c": 5.672, "beta": 125.28}, "sites": [["Ca", "4i", 0.2484, 0, 0.718], ["Lu", "2a", 0, 0, 0], ["W", "2d", 0, 0.5, 0.5], ["O", "4i", 0.2712, 0, 0.1566], ["O", "8j", 0.0657, 0.2582, 0.3264]], "relaxed_in": "r²SCAN+U (U = 3 eV on W)", "before_relaxation": {"source": "a calculated one from the Alexandria database", "space_group": "C2/m", "cell": {"a": 9.805, "b": 5.81, "c": 5.713, "beta": 125.28}, "sites": [["Ca", "4i", 0.2489, 0, 0.7182], ["Lu", "2a", 0, 0, 0], ["W", "2d", 0, 0.5, 0.5], ["O", "4i", 0.2682, 0, 0.1532], ["O", "8j", 0.0656, 0.2566, 0.3246]]}}, "notes_on_the_results": {"notes": ["Through its 7 O, Ca shares edges with 4 Ca, 3 Lu and 3 W, and corners with 2 Ca, 1 Lu and 1 W. Through its 6 O, Lu shares edges with 6 Ca, and corners with 2 Ca and 6 W. Through its 6 O, W shares edges with 6 Ca, and corners with 2 Ca and 6 Lu.", "The Ca₃WO₆ in the mixture lies 8 meV per atom below a measured form, which is in space group P2_1/c (COD 1563081).", "The lowest calculated mixture of competing phases rests on the fitted energy of W, with which that metal's compounds are usually off by 0.1 eV for each of its atoms, and seldom by over 0.3. Alloys and other metal-rich compounds of W are left out in r²SCAN+U, and one of them might lower the mixture.", "Occupations of the d shells' natural orbitals, out of 1 for each spin, with U = 3 eV on W: W, majority 0.97, 0.39, 0.35, 0.30, 0.29 and minority 0.37, 0.35, 0.27, 0.26, 0.22.", "The electrons with a U may settle in several states, and this is the lowest that a search found in this cell."]}, "run_times": {"relaxation_and_ground_state": ["The learned potential PET-MAD, first guess at the structure, which DFT may not use (10 atoms): 13 s on 4 vCPUs (AMD EPYC).", "r²SCAN+U single point, 13 runs: from 6 s (10 atoms, 48 k-points, light settings) to 40 s (10 atoms, 4×4×4 k-mesh, spin-polarised) on 4 vCPUs (Intel Xeon), summing to 4.3 min.", "r²SCAN+U single point, 3 runs (spin-polarised): from 10 s (10 atoms, 300 k-points) to 44 s (20 atoms, 192 k-points) on 16 vCPUs, summing to 64 s.", "r²SCAN+U search for the lowest filling of the orbitals, 2 runs (spin-polarised, light settings): 27 s (20 atoms, 12 k-points) and 3.8 min (10 atoms, 3×3×3 k-mesh) on 4 vCPUs (Intel Xeon).", "r²SCAN+U relaxation (10 atoms, 5×5×5 k-mesh, spin-polarised, 7 steps): 12 s on 16 vCPUs (AMD EPYC).", "r²SCAN+U single point with band energies, 3 runs (20 atoms, spin-polarised): from 9 s (24 k-points, bands at 13 k-points) to 90 s (192 k-points, bands at 146 k-points) on 16 vCPUs, summing to 2.6 min.", "r²SCAN+U+SOC single point with band energies (20 atoms, 24 k-points, bands at 13 k-points): 51 s on 16 vCPUs (Intel Xeon).", "Together these used 1.8 vCPU-hours."]}}